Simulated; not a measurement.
{"formula": "Rb3K2BaBr6", "space_group": "C2/m", "property": "magnetic ground state among collinear orders", "method": {"name": "r²SCAN+rVV10", "program": "dft", "known_error": "On oxides and halides that come out as metals without a U in our tests, it told rightly whether a magnet has a net moment or is an antiferromagnet in 25 of 44, and gave moments to 32 of 38 that have no magnetic order. Its competing phases and elements may have used any of our builds. Put on one zero, their energies agreed within 0.13 meV per atom in nine of ten, but about one magnetic run in fifty ended in another state."}, "structure": {"cell": {"a": 20.886, "b": 4.618, "c": 9.847, "beta": 104.1}, "sites": [["Rb", "2a", 0, 0, 0], ["Rb", "4i", 0.332, 0, 0.6701], ["K", "4i", 0.3319, 0, 0.1615], ["Ba", "2c", 0, 0, 0.5], ["Br", "4i", 0.1613, 0, 0.5896], ["Br", "4i", 0.1694, 0, 0.0759], ["Br", "4i", 0.4972, 0, 0.2539]], "relaxed_in": "r²SCAN+rVV10", "starting_structure": "a calculated one from the Alexandria database"}, "values": {"magnetic_order": "none", "kind_of_order_is_decided_in_this_method": true, "net_moment_μB_per_formula_unit": 0.0}, "ground_state": {"method": "r²SCAN+rVV10", "program": "dft", "energy_above_hull_meV_per_atom": 57}, "notes_on_the_results": {"notes": ["No moments survive from a start with parallel spins.", "The ground state's Fermi level lies about 0.7 eV above a gap of about 4.7 eV, with 1 electron between them for every 12 atoms."]}}